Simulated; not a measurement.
{"material": "amorphous Si₀.₇Sc₀.₃O₁.₈₅ on Si", "family": "amorphous insulators on silicon, germanium and other cubic channels", "design": {"channel": "Si", "host": "Si", "guest": "Sc", "share": 0.3, "nitrogen": 0}, "what": "one cell of amorphous Si₀.₇Sc₀.₃O₁.₈₅", "formula": "Sc12O74Si28", "method": "Quenched from the melt with the learned potential PET-MAD, which also gave the vibrations, and relaxed with its cell in r²SCAN (our DFT code). The gap with vibrations is from one snapshot, so its difference from the gap at rest is noisy. A gap is at Γ. It passes over one filled level for every 20 anions, and up to as many empty ones that are spread over fewer than ten atoms. The optical permittivity is from r²SCAN in VASP.", "check_against_measurements": {"summary": "This method failed its check, against internal photoemission from one group on 12 channels and photoemission from seven groups on silicon. Between channels, a change in the insulator's conduction edge over the channel's valence edge was 0.68 eV off (root mean square), where 0.5 was allowed and predicting no change gives 0.70. A change of insulator was 0.69 eV off for electrons, against 0.64, and 0.87 for holes, against 0.92. Without silica, both were about twice as far off as predicting no change. Against internal photoemission, the conduction edges of insulators other than silica lay 0.5 eV too low on silicon, on average, and 0.5 eV too high on germanium. Barriers for holes were 0.7 eV too high on average, and Al₂O₃'s and HfO₂'s on silicon 0.9 to 2.3 eV too high. Nine of the alloy channels weren't compared, SiGe among them. The channel's gap, which the barrier for electrons subtracts, is unchecked, as are the density, the permittivity and the bonds.", "properties": {}}, "caveats": ["By our own rule, a cell is partly crystallised if its cations' strongest Bragg peak is over half a perfect crystal's. Glassy ones have 0.15 to 0.4 of it, and some lie between.", "The hybrid's gaps of these glasses can miss those of real films by about 2 eV either way. Silica's is 9.9 eV against a measured 8.9 (Afanas'ev and Stesmans, 2000)."], "quench_ps": 13.8, "partly_crystallised": false, "density_g_cm3": 2.416, "optical_permittivity_zz": 2.448, "gap_ev": {"r2scan": 5.093, "hse06": 6.424, "dielectric_dependent_pbe0": 8.976, "dielectric_dependent_pbe0_with_vibrations": 8.424}, "cations": {"Sc": {"anions_around": 5.333, "median_bond_angstrom": 2.08}, "Si": {"anions_around": 4.0, "median_bond_angstrom": 1.625}}, "largest_force_left_ev_angstrom": 0.047, "structure_from_learned_potential": {"lattice_angstrom": [[12.033, 0.0, 0.0], [0.0, 12.033, 0.0], [0.0, 0.0, 12.033]], "sites_fractional": [["O", 0.0123, 0.7265, 0.42], ["O", 0.3444, 0.3624, 0.1048], ["O", 0.0349, 0.1804, 0.4634], ["Si", 0.8576, 0.9098, 0.1885], ["Sc", 0.1416, 0.0774, 0.9921], ["O", 0.916, 0.0308, 0.6833], ["O", 0.4382, 0.1734, 0.0552], ["Si", 0.4496, 0.9107, 0.8292], ["Si", 0.1869, 0.8509, 0.157], ["O", 0.3703, 0.2524, 0.4617], ["Sc", 0.9939, 0.5503, 0.8828], ["O", 0.3633, 0.9341, 0.7291], ["O", 0.7469, 0.4748, 0.5931], ["Sc", 0.0218, 0.5647, 0.3698], ["Si", 0.2755, 0.4938, 0.8276], ["Sc", 0.5165, 0.3275, 0.7775], ["Si", 0.6668, 0.515, 0.6951], ["O", 0.937, 0.9153, 0.302], ["Si", 0.7518, 0.9065, 0.5341], ["O", 0.2084, 0.0087, 0.8635], ["O", 0.2886, 0.5176, 0.9615], ["O", 0.3741, 0.6638, 0.2875], ["Si", 0.4086, 0.8213, 0.0541], ["Si", 0.9021, 0.1164, 0.0217], ["O", 0.9602, 0.598, 0.2269], ["O", 0.9558, 0.3884, 0.9484], ["O", 0.9947, 0.2061, 0.0668], ["Sc", 0.4077, 0.5949, 0.6196], ["O", 0.6667, 0.4216, 0.7949], ["Si", 0.8803, 0.4557, 0.6065], ["O", 0.8694, 0.8385, 0.5083], ["O", 0.9086, 0.4514, 0.7375], ["O", 0.7241, 0.0194, 0.8468], ["O", 0.1437, 0.3356, 0.5792], ["O", 0.2871, 0.1555, 0.7181], ["Si", 0.0547, 0.3109, 0.9971], ["Si", 0.4084, 0.1563, 0.3708], ["O", 0.234, 0.5515, 0.1653], ["O", 0.8243, 0.5752, 0.9072], ["O", 0.3456, 0.3778, 0.7985], ["O", 0.454, 0.0296, 0.8934], ["O", 0.3706, 0.4454, 0.5441], ["O", 0.5377, 0.5168, 0.6676], ["Si", 0.8038, 0.6751, 0.8214], ["O", 0.1248, 0.7635, 0.6207], ["O", 0.493, 0.7367, 0.1164], ["O", 0.1934, 0.5723, 0.3892], ["O", 0.325, 0.0527, 0.3863], ["O", 0.7873, 0.1798, 0.991], ["O", 0.7495, 0.0215, 0.4692], ["Si", 0.2479, 0.4562, 0.0723], ["Si", 0.1689, 0.8714, 0.5597], ["O", 0.4716, 0.7122, 0.5235], ["O", 0.0696, 0.3932, 0.3943], ["Si", 0.4968, 0.6573, 0.2249], ["O", 0.3369, 0.4451, 0.3183], ["O", 0.4208, 0.816, 0.9204], ["O", 0.7328, 0.9311, 0.2317], ["O", 0.0181, 0.6435, 0.0139], ["Sc", 0.6395, 0.9913, 0.3507], ["Si", 0.9704, 0.8516, 0.4119], ["O", 0.5689, 0.877, 0.7816], ["Sc", 0.0364, 0.0734, 0.5827], ["O", 0.0974, 0.7567, 0.1897], ["O", 0.1439, 0.4649, 0.8087], ["O", 0.5345, 0.1172, 0.3655], ["O", 0.7635, 0.7996, 0.8596], ["O", 0.5393, 0.3769, 0.4113], ["O", 0.253, 0.8864, 0.2714], ["O", 0.1339, 0.2471, 0.9098], ["O", 0.5263, 0.531, 0.1957], ["O", 0.9151, 0.3419, 0.545], ["Si", 0.9388, 0.1259, 0.775], ["Si", 0.7008, 0.8983, 0.792], ["Si", 0.0355, 0.3083, 0.4959], ["Si", 0.2825, 0.5667, 0.2885], ["O", 0.6076, 0.2166, 0.8656], ["O", 0.5183, 0.2901, 0.6228], ["Sc", 0.9726, 0.7087, 0.6037], ["Si", 0.3289, 0.9185, 0.3745], ["O", 0.3183, 0.596, 0.7534], ["Sc", 0.8182, 0.3651, 0.8502], ["O", 0.1785, 0.9818, 0.6404], ["Sc", 0.4805, 0.3921, 0.2625], ["O", 0.9631, 0.0753, 0.9047], ["O", 0.0654, 0.9255, 0.4802], ["O", 0.927, 0.6858, 0.7601], ["Sc", 0.2348, 0.4045, 0.4523], ["Si", 0.4622, 0.3443, 0.5162], ["O", 0.0535, 0.1767, 0.7183], ["Si", 0.9886, 0.6936, 0.1348], ["O", 0.9483, 0.5551, 0.5405], ["O", 0.3875, 0.2274, 0.2544], ["O", 0.8892, 0.7911, 0.1318], ["O", 0.4395, 0.949, 0.0958], ["O", 0.2257, 0.165, 0.107], ["O", 0.8889, 0.0145, 0.106], ["O", 0.71, 0.6379, 0.73], ["Si", 0.534, 0.7759, 0.4286], ["O", 0.1299, 0.3929, 0.0724], ["O", 0.5779, 0.7063, 0.3215], ["O", 0.1314, 0.9519, 0.0934], ["Si", 0.4849, 0.0527, 0.0221], ["Si", 0.3375, 0.2267, 0.1259], ["Sc", 0.1865, 0.2846, 0.7499], ["O", 0.6179, 0.0614, 0.029], ["O", 0.7392, 0.8928, 0.6639], ["O", 0.278, 0.8594, 0.4848], ["Si", 0.263, 0.0275, 0.7445], ["O", 0.6457, 0.8454, 0.4679], ["O", 0.2833, 0.7911, 0.0835], ["O", 0.4622, 0.8824, 0.3732], ["O", 0.8479, 0.2221, 0.7851], ["Si", 0.6805, 0.1225, 0.9245]]}, "structure_after_r2scan": {"lattice_angstrom": [[12.104, 0.338, -0.002], [0.338, 11.827, 0.08], [-0.002, 0.08, 12.061]], "sites_fractional": [["O", 0.0097, 0.7299, 0.4153], ["O", 0.3485, 0.3532, 0.106], ["O", 0.0391, 0.1806, 0.4637], ["Si", 0.859, 0.9188, 0.1864], ["Sc", 0.1402, 0.0739, 0.9811], ["O", 0.917, 0.0366, 0.6843], ["O", 0.4613, 0.1648, 0.1015], ["Si", 0.453, 0.9223, 0.8442], ["Si", 0.195, 0.8533, 0.1549], ["O", 0.3645, 0.2455, 0.4697], ["Sc", 0.996, 0.5609, 0.8757], ["O", 0.3671, 0.9309, 0.7423], ["O", 0.742, 0.4853, 0.595], ["Sc", 0.0229, 0.5668, 0.3643], ["Si", 0.2711, 0.495, 0.8243], ["Sc", 0.5161, 0.3407, 0.7741], ["Si", 0.661, 0.5221, 0.6985], ["O", 0.9359, 0.9273, 0.3001], ["Si", 0.7436, 0.9111, 0.529], ["O", 0.1905, 0.9944, 0.8519], ["O", 0.2855, 0.5117, 0.9584], ["O", 0.3785, 0.6533, 0.2903], ["Si", 0.4278, 0.8157, 0.0623], ["Si", 0.901, 0.1279, 0.021], ["O", 0.9727, 0.6009, 0.2175], ["O", 0.9609, 0.4034, 0.9501], ["O", 0.9933, 0.2135, 0.0658], ["Sc", 0.4003, 0.5931, 0.617], ["O", 0.6697, 0.428, 0.7988], ["Si", 0.8762, 0.4628, 0.6038], ["O", 0.8692, 0.852, 0.5056], ["O", 0.9095, 0.459, 0.7331], ["O", 0.7386, 0.0375, 0.8386], ["O", 0.142, 0.3367, 0.5778], ["O", 0.2785, 0.1478, 0.7166], ["Si", 0.0565, 0.3161, 0.9978], ["Si", 0.3877, 0.1471, 0.375], ["O", 0.2401, 0.5495, 0.163], ["O", 0.8234, 0.5803, 0.9026], ["O", 0.3412, 0.376, 0.7924], ["O", 0.4339, 0.0359, 0.9199], ["O", 0.3689, 0.4426, 0.5429], ["O", 0.5314, 0.5118, 0.6751], ["Si", 0.7952, 0.6825, 0.8167], ["O", 0.1213, 0.7552, 0.6186], ["O", 0.5032, 0.7163, 0.1228], ["O", 0.1942, 0.5699, 0.3845], ["O", 0.3188, 0.0393, 0.4088], ["O", 0.7825, 0.1933, 0.9908], ["O", 0.7239, 0.0255, 0.4603], ["Si", 0.2505, 0.4516, 0.0716], ["Si", 0.1681, 0.8606, 0.5562], ["O", 0.4829, 0.7052, 0.5317], ["O", 0.0706, 0.3943, 0.3918], ["Si", 0.5032, 0.6379, 0.2334], ["O", 0.3411, 0.4351, 0.3182], ["O", 0.4473, 0.8152, 0.9292], ["O", 0.7325, 0.9327, 0.2273], ["O", 0.025, 0.6519, 0.0053], ["Sc", 0.6255, 0.9845, 0.3395], ["Si", 0.9694, 0.8597, 0.4094], ["O", 0.5727, 0.9158, 0.79], ["Sc", 0.0387, 0.0736, 0.5851], ["O", 0.111, 0.7551, 0.182], ["O", 0.1406, 0.4727, 0.8045], ["O", 0.514, 0.1146, 0.3466], ["O", 0.7601, 0.8103, 0.8578], ["O", 0.5365, 0.3577, 0.4131], ["O", 0.256, 0.8871, 0.2714], ["O", 0.1289, 0.2488, 0.9057], ["O", 0.5326, 0.5077, 0.206], ["O", 0.9145, 0.347, 0.542], ["Si", 0.9366, 0.134, 0.7741], ["Si", 0.7044, 0.9176, 0.7892], ["Si", 0.0361, 0.3108, 0.4945], ["Si", 0.2863, 0.5605, 0.2868], ["O", 0.5947, 0.2235, 0.871], ["O", 0.5174, 0.2813, 0.6269], ["Sc", 0.9682, 0.7124, 0.598], ["Si", 0.328, 0.9057, 0.379], ["O", 0.3132, 0.5991, 0.7521], ["Sc", 0.8231, 0.3837, 0.8547], ["O", 0.1838, 0.9715, 0.6338], ["Sc", 0.4837, 0.3672, 0.2627], ["O", 0.962, 0.0831, 0.9051], ["O", 0.0661, 0.9248, 0.4779], ["O", 0.9151, 0.6915, 0.7512], ["Sc", 0.2359, 0.3991, 0.4495], ["Si", 0.4596, 0.3332, 0.5184], ["O", 0.0499, 0.1805, 0.7163], ["Si", 0.0008, 0.6996, 0.1282], ["O", 0.9396, 0.5616, 0.5343], ["O", 0.336, 0.2162, 0.2669], ["O", 0.9, 0.801, 0.1291], ["O", 0.4683, 0.9369, 0.1118], ["O", 0.2457, 0.1522, 0.0745], ["O", 0.8862, 0.0265, 0.1068], ["O", 0.6954, 0.6476, 0.7337], ["Si", 0.5419, 0.7639, 0.4327], ["O", 0.1359, 0.3877, 0.0753], ["O", 0.5826, 0.6861, 0.3291], ["O", 0.1301, 0.9566, 0.0949], ["Si", 0.4964, 0.0484, 0.0382], ["Si", 0.3373, 0.2164, 0.1311], ["Sc", 0.182, 0.2847, 0.7469], ["O", 0.6271, 0.0534, 0.018], ["O", 0.7343, 0.9016, 0.6594], ["O", 0.2764, 0.8351, 0.4819], ["Si", 0.2575, 0.0183, 0.7419], ["O", 0.6513, 0.8345, 0.4645], ["O", 0.299, 0.8011, 0.0828], ["O", 0.4629, 0.8706, 0.3744], ["O", 0.8471, 0.2369, 0.7867], ["Si", 0.6821, 0.1322, 0.9223]]}, "run_times": ["r²SCAN and HSE06 on the channel's crystal in our DFT code (8 atoms): 26 s on 16 vCPUs (Intel Xeon).", "melt, quench and vibrations of the glass with PET-MAD, 6 runs (114 atoms): 978 to 2,525 s each on 4 vCPUs (AMD EPYC, Intel Xeon).", "r²SCAN relaxation of the glass in our DFT code, 6 runs (114 atoms): 125 to 663 s each on 16 vCPUs (AMD EPYC, Intel Xeon).", "levels of the glass in our DFT code, once with HSE06 and twice with dielectric-dependent PBE0, 6 runs (114 atoms): 268 to 544 s each on 16 vCPUs (AMD EPYC, Intel Xeon).", "melt and quench of the insulator on the channel with PET-MAD, 10 runs (235 atoms): 844 to 1,925 s each on 16 vCPUs (AMD EPYC, Intel Xeon).", "r²SCAN relaxation of the stack in our DFT code, 10 runs (235 atoms): 101 to 236 s each on 16 vCPUs (AMD EPYC, Intel Xeon)."]}